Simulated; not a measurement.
{"formula": "Y6Rh5Ag", "space_group": "Immm", "property": "electric field gradients and quadrupole couplings", "method": {"name": "r²SCAN", "program": "dft", "known_error": "In our tests on 74 crystals, 83 quadrupole couplings of various elements lay typically 10% from the measured ones, and within 25% four times in five, though small ones can be far off."}, "notes": ["The gradients are for atoms at rest. Vzz is the tensor's principal value of largest size. A site's number counts its element's sites in the structure's order."], "caution": "Some of these results are doubtful; see the notes after them.", "structure": {"cell": {"a": 4.883, "b": 6.865, "c": 14.685}, "sites": [["Y", "4g", 0, 0.2415, 0], ["Y", "8l", 0, 0.2537, 0.3298], ["Rh", "2b", 0, 0.5, 0.5], ["Rh", "4i", 0, 0, 0.1662], ["Rh", "4j", 0.5, 0, 0.3342], ["Ag", "2c", 0.5, 0.5, 0]], "relaxed_in": "r²SCAN", "starting_structure": "a calculated one from the Alexandria database"}, "values": {"sites": {"Y1": {"Vzz_1e21_V_per_m2": -2.16, "asymmetry": 0.35}, "Y2": {"Vzz_1e21_V_per_m2": 1.47, "asymmetry": 0.57}, "Rh1": {"Vzz_1e21_V_per_m2": -1.77, "asymmetry": 0.14}, "Rh2": {"Vzz_1e21_V_per_m2": -0.6, "asymmetry": 0.91}, "Rh3": {"Vzz_1e21_V_per_m2": -0.71, "asymmetry": 0.1}, "Ag": {"Vzz_1e21_V_per_m2": -0.61, "asymmetry": 0.19, "Vzz_axis": "along c"}}}, "ground_state": {"method": "r²SCAN", "program": "dft", "energy_above_hull_meV_per_atom": 13, "magnetic_order": "none"}, "notes_on_the_results": {"notes": ["At Ag, a coarser mesh of k-points changes the gradient by 14%.", "By Löwdin's projections, Ag's d orbitals hold 9.73 electrons, and dxy + dx²−y² − (dxz + dyz)/2 − dz² is 0.00, with z along the axis of Vzz. These counts move charge from anions to cations, so they compare only between sites with like neighbours, and to about 0.03 electron. A positive imbalance makes Vzz more positive, but uneven p orbitals, which aren't counted, often outweigh it.", "At Y1, Y2, Rh1, Rh2 and Rh3, a coarser mesh of k-points may change the gradient by up to a quarter, or by 0.04 × 10²¹ V/m² where it is small.", "Where the asymmetry is near 1, Vzz's sign and axis say little."]}, "run_times": {"this_property": ["r²SCAN single point with electric field gradients, 2 runs (12 atoms): 15 s (960 k-points) and 15 s (432 k-points) on 16 vCPUs.", "r²SCAN single point (12 atoms, 432 k-points): 13 s on 16 vCPUs (AMD EPYC).", "Together these used 11 vCPU-minutes."]}}